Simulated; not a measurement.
{"formula": "YFe3(BO3)4", "space_group": "R32", "property": "magnetic ground state among collinear orders", "method": {"name": "r²SCAN+U (U = 2.5 eV on Fe)", "program": "dft", "known_error": "On oxides and halides with a U in our tests, it told rightly whether a magnet has a net moment or is an antiferromagnet in 158 of 184, missed measured ordered moments by 0.3 μB on average, and gave an order to 10 of 11 that really have none. Its competing phases and elements may have used any of our builds. Put on one zero, their energies agreed within 0.13 meV per atom in nine of ten, but about one magnetic run in fifty ended in another state."}, "notes": ["The moments are spins alone, and a site's is that within a sphere whose radius is about 0.4 of its atom's shortest bond.", "A label such as O3 counts that element's sites, in the structure's order.", "In our tests on oxides, the gap in r²SCAN with a U missed measured ones by 0.5 eV on average, and was about as often too wide as too narrow."], "caution": "Some of these results are doubtful; see the notes after them.", "values": {"magnetic_order": "antiferromagnetic", "kind_of_order_is_decided_in_this_method": true, "net_moment_μB_per_formula_unit": 0.0, "site_moments_μB": {"Fe": [4.04, -4.04], "O3": [0.06, -0.06]}, "list_of_orders": [{"order": "the ground state's order (spins opposed in all of the Fe–Fe pairs at 3.19 Å and all at 4.37 Å)", "energy_meV_per_magnetic_atom": -23}, {"order": "spins opposed in all of the Fe–Fe pairs at 3.19 Å and 1/3 at 4.37 Å", "energy_meV_per_magnetic_atom": -20}, {"order": "spins opposed in 2/3 of the Fe–Fe pairs at 3.19 Å and none at 4.37 Å", "energy_meV_per_magnetic_atom": -18.4}, {"order": "spins opposed in 1/3 of the Fe–Fe pairs at 3.19 Å and 1/3 at 4.37 Å", "energy_meV_per_magnetic_atom": -16.9}, {"order": "parallel spins", "energy_meV_per_magnetic_atom": 0}]}, "structure": {"cell": {"a": 9.555, "c": 7.577}, "sites": [["Y", "3a", 0, 0, 0], ["Fe", "9d", 0.5481, 0, 0], ["B", "3b", 0, 0, 0.5], ["B", "9e", 0.4499, 0, 0.5], ["O", "9e", 0.5933, 0, 0.5], ["O", "9e", 0.8561, 0, 0.5], ["O", "18f", 0.0229, 0.2094, 0.1808]], "relaxed_in": "r²SCAN+U (U = 2.5 eV on Fe)", "starting_structure": "a calculated one from the Materials Project"}, "ground_state": {"method": "r²SCAN+U", "program": "dft", "energy_above_hull_meV_per_atom": 17}, "notes_on_the_results": {"notes": ["By their coarse meshes of k-points, the list's energies can be several meV off.", "Spins are opposed in all of the Fe–Fe pairs at 3.20 Å and in all at 4.36 Å. The spins form alternating (001) layers, 2.5 Å apart.", "This is the lowest state found from nine collinear starts. The list's distances and energies, per Fe, are from rougher runs with fewer k-points, on the structure relaxed from parallel spins. With the two compared states relaxed and with the full k-points, this state lies 24 meV per Fe below parallel spins. The list leaves out further states, from −13.3 up."]}}